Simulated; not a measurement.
{"film": "amorphous In–La oxide (In:La = 5:1)", "defect": "one added H", "series": "Added H atoms in amorphous In–La oxide (In:La = 5:1), from site to site", "method": "Plane-wave PAW DFT in our DFT code, at the one k-point (¼, ¼, ¼) and at the film's own fixed lattice. r²SCAN found the structures, with the middle of a smooth cutoff at 330 eV in the searches and then at 540 eV. HSE06, DD-PBE0 and HISS are single points at those structures, at 510 eV. DD-PBE0 has 1/ε∞ = 0.245 of exact exchange, by the film's calculated ε∞, and HISS is a double range-separated hybrid. An even number of electrons was relaxed without spin, and then tested for a lower magnetic state in r²SCAN, but in the hybrids only at saddles with a narrow gap. \"HSE06, relaxed\" is no single point, but has each structure converged again in HSE06. At each charge DFT relaxed starting structures about the site, and for a full shell that stayed there a learned potential proposed more. The lowest form at the site was taken, which needn't be the lowest in the cell. Where hops were searched, it then settled, step by step, into any lower minimum that it reaches with its electrons kept, either over less than 0.2 eV or, if that minimum is no hop away, by a way no higher than its lowest hop. Values are for the settled form unless they say otherwise. H was searched throughout one sphere, of radius 3.5 Å about an O, so its forms lie at different places. At +1 it's a hydroxyl. At −1 it was searched as H⁻ on metal, and separately as a hydroxyl beside two electrons that metals trap within 4.2 Å of the H, and a level takes the lower of those in each method unless it says otherwise. That second search mostly began by drawing two metals together as the O between them made way, or by making room for a lone pair on any Sn, Sb or Ge. It had no learned potential, hops or settling, so how fast its form arises is unknown, and charge 0 wasn't started from it. A hop moves an O or H by over 1.5 Å to another site, or changes what an H is bonded to. It keeps any trapped electrons at every minimum and saddle on its way, and in r²SCAN has a barrier back of at least 0.15 eV. Its barrier is r²SCAN's highest saddle over the start, with no zero-point energy or correction for images. Where it has several, those within 0.1 eV of that one were tested too, and some lower ones, as where its prefactor is large. Its rate adds the waiting time over any of them that lengthens the wait by a quarter or more in some method. An untested one may still be the slowest. A rate is along that one way, and counts no time in any minimum but the start. A hop's end may fall further. A single hop may be undone, so these aren't the activation energies of diffusion. Climbing-image nudged elastic bands (NEBs) ran towards the likeliest neighbouring minima. A saddle was sought at each hump, and any that converged was relaxed down both sides, until saddles, or NEBs with no hump, joined the two ends, or a few rounds had run. The lowest hops found are given, with each sort of end in turn. Rates are from harmonic transition-state theory with quantum modes and no thermal expansion, times Skodje and Truhlar's tunnelling factor for a parabolic barrier. A prefactor is one saddle's rate divided by exp(−barrier/kT), so it includes the zero-point energy, which the barrier leaves out. Every method's rate has r²SCAN's prefactor, in which any other mode within 15 cm⁻¹ of zero counts as 15. The modes are the whole cell's, at the lower cutoff. Structures and charges are r²SCAN's. A metal counts as bonded to O and to H within 2.65 and 2.45 Å for In and 3.2 and 2.9 Å for La. A bond to O is broken or made if it passes that by 0.15 Å on both sides. Coordinates are in Å from the O, the vacant site, the H or the middle of two H.", "film's_making": "The film is modelled by 6 cubic and periodic cells of 150 atoms, with no surface and no hydrogen of their own. They're fully oxidised (In at +3, La at +3), so no cation dopes them, and they have no carriers. A learned potential cooled each from a melt, at 30 K/ps from 1,900 to 700 K, at no pressure. Its cations began mixed at random, and cells so small can't show whether they would separate. r²SCAN relaxed the cells to zero pressure, though a cube keeps a shear stress, mostly of 1 to 2 GPa, and aged them: it put a vacancy (neutral, and +2) or a proton at each O, or a hydride beside each metal atom, relaxed, undid that and relaxed again, and kept forms that were over 0.04 eV lower with no O–O or metal–metal bond. A wider search can still find lower ones. A sputtered or ALD film isn't made so, and its structure may differ.", "known_errors": "A random sample of defects was repeated, across some tens of amorphous oxides of In or Sn with various other cations. At the same structures, 55 r²SCAN barriers differed in VASP by 0.04 eV (root mean square; 5% of their mean). Against the RPA at the same structures, 227 barriers differed by 14% of their mean in r²SCAN, 8% in HSE06, 7% in DD-PBE0 and 18% in HISS (root mean squares). On average r²SCAN's were 7% lower, and HISS's 7% higher. The following tests are of the same methods in amorphous In–Ga–Zn oxides, and not in this film. At 34 sites r²SCAN's search was repeated with twice the effort and another seed. Of their 50 lowest barriers, 37 stayed within 0.05 eV. The rest moved by a median of 24%, and three several-fold, mostly as the defect began in another form. At the full cutoff and with opposite finite differences, 12 hops' r²SCAN prefactors moved by 0.08 of a decade (root mean square; 20%), but the harmonic approximation itself wasn't tested. Converged again in cells eight times as large, in r²SCAN at the lower cutoff, 61 barriers moved by 0.10 eV (root mean square; 12% of their mean), and most where the defect rearranges the film widely. Nine more had saddles whose filled level lay over r²SCAN's conduction edge or within 0.3 eV of it, and at least four of those ionised. Even with their electrons kept at the defect, the nine fell by 25% on average (17% in HSE06 at those structures), and two by over 75%. ", "lab_check": "Nothing that this method gives for defects in this film has been checked against measurements. Against six measured amorphous oxides with Sn or Mg, HSE06's gaps were on average 31% too narrow, and HISS's and DD-PBE0's 12 and 15% off (root mean squares). What follows is of the same method in oxides of In, Ga and Zn alone. We found no measurement of single hops in a film, or of H⁻'s, so only H⁺'s long-range diffusion was tested. For H⁺ in crystalline In₂O₃, HSE06's diffusivity at 450 °C was 6 times the measured one, within our bar of 30 times, but its activation energy was 44% (0.21 eV) too high, which misses our bar of 25%. In amorphous InGaZnO₄, HSE06's diffusivity (a geometric mean of eight cells) was off from four measured ones by a factor of 12 (from the logarithms' root mean square), within the bar of 30, being about 12 times too low at 100 °C and 19 times too high at 400. Its activation energy was 54% (0.44 eV) over the slope through those four, which misses the bar of 25%, and the other methods' were 46 to 68% over. The search was widened after the first comparison, in which HSE06 had a factor of 14 and 61%. The four are from one study, by way of a later paper's figure, of films rich in H whose ratio we took to be 1:1:1, and don't lie on one line: deuterium's slope up to 200 °C is 0.89 eV, and H's from 300 °C is 1.29. In crystalline ZnO, where we set no bar as measured slopes disagree, HSE06's diffusivity at 300 °C was about 85 times two measured ones, which traps may lower. Models of films' anneals and transistors' drift that were built on like calculations have missed their tests against measurements.", "cell": {"atoms": "In50 La10 O90", "side_Å": 12.75, "film's_density_g/cm³": 6.82}, "site": "cell 3, site 83, an O that was chosen at random, apart from its cell's others", "charges": [{"charge": "+1", "start": {"hydrogen_is": "a hydroxyl", "hydrogen": [{"nearest_O_Å": 1.002, "next_O_Å": 1.64, "between_those_O_Å": 2.63, "nearest_O's_metals": "In at 2.15 Å (5 O), In at 2.34 Å (6 O), La at 2.80 Å (8 O), La at 2.94 Å (7 O)", "Bader_charge_e": 0.61}]}, "search": "17 relaxations at neighbouring places, 27 NEBs and 36 saddles", "hops": [{"hop": "the proton moves to another O", "saddles_on_the_way": 2, "at_the_highest": "H turns on its O", "H_moves_Å": [3.93], "film's_change": {"furthest_move": "O by 0.46 Å"}, "saddle": {"its_unstable_mode_moves_most": "H", "hydrogen": [{"nearest_O_Å": 0.97, "next_O_Å": 1.8, "between_those_O_Å": 2.69, "nearest_O's_metals": "In at 2.10 Å (5 O), In at 2.40 Å (6 O), La at 2.60 Å (8 O)", "Bader_charge_e": 0.56}], "atoms_within_3.5_Å_of_the_moving_H_xyz": "H 0.00 0.00 0.00; O 0.28 0.89 0.28; O 0.34 -1.73 -0.37; In 2.11 -0.53 -0.36; La -1.92 -1.61 0.18; In -1.44 2.10 0.28; O -1.10 -1.08 2.39; O -2.67 0.64 -0.94; O -0.16 1.56 -2.53; O 2.48 -0.22 1.68; O 1.91 -0.80 -2.51; In 1.00 -0.65 3.05; O -1.47 -1.49 -2.53; La 1.88 2.44 1.62", "imaginary_wavenumber_cm⁻¹": 320}, "end": {"hydrogen_is": "a hydroxyl", "hydrogen": [{"nearest_O_Å": 0.966, "next_O_Å": 2.14, "between_those_O_Å": 2.84, "nearest_O's_metals": "In at 2.15 Å (6 O), La at 2.43 Å (9 O), La at 2.43 Å (8 O)", "Bader_charge_e": 0.57}]}, "end_over_the_start_eV": {"r²SCAN": 0.39, "HSE06": 0.44, "DD-PBE0": 0.43, "HISS": 0.45, "HSE06, relaxed": 0.44}, "barrier_eV": {"r²SCAN": 0.84, "HSE06": 0.82, "DD-PBE0": 0.82, "HISS": 0.83, "HSE06, relaxed": 0.81}, "barrier's_range_across_methods": {"eV": 0.03, "percent_of_their_mean": 3}, "zero-point_change_eV": -0.02, "other_saddles_that_slow_it": [{"over_r²SCAN's_highest_eV": {"r²SCAN": -0.14, "HSE06": -0.01, "DD-PBE0": -0.02, "HISS": 0.1}, "imaginary_wavenumber_cm⁻¹": 959, "zero-point_change_eV": -0.14, "prefactor_THz": {"100 °C": 1500.0, "250 °C": 420.0, "400 °C": 230.0}}], "rates": {"100 °C": {"prefactor_THz": 27.0, "log10_of_the_rate_per_second": {"r²SCAN": 2.1, "HSE06": 2.4, "DD-PBE0": 2.4, "HISS": 2.1, "HSE06, relaxed": 2.5}, "range_in_decades": 0.4, "H's_rate_over_D's": 1.3}, "250 °C": {"prefactor_THz": 28.0, "log10_of_the_rate_per_second": {"r²SCAN": 5.4, "HSE06": 5.6, "DD-PBE0": 5.5, "HISS": 5.3, "HSE06, relaxed": 5.6}, "range_in_decades": 0.4, "H's_rate_over_D's": 1.2}, "400 °C": {"prefactor_THz": 30.0, "log10_of_the_rate_per_second": {"r²SCAN": 7.2, "HSE06": 7.3, "DD-PBE0": 7.3, "HISS": 7.0, "HSE06, relaxed": 7.3}, "range_in_decades": 0.3, "H's_rate_over_D's": 1.2}}, "notes": ["Its rates, and H's over D's (in r²SCAN), count the other saddle given too, while the barrier and the prefactor beside them are those of r²SCAN's highest alone. A height over it is from single points at both saddles, as the search left them, with spin tested only at a narrow gap. Relaxed HSE06 takes HSE06's."]}, {"hop": "the proton moves to another O", "saddles_on_the_way": 1, "H_moves_Å": [1.77], "film's_change": {"furthest_move": "In by 0.68 Å", "move_over_0.5_Å": "1 In and 1 O", "bonds_broken": "2 In–O", "bonds_made": "2 In–O"}, "saddle": {"its_unstable_mode_moves_most": "H", "hydrogen": [{"nearest_O_Å": 1.185, "next_O_Å": 1.29, "between_those_O_Å": 2.41, "nearest_O's_metals": "In at 2.16 Å (6 O), In at 2.16 Å (5 O), In at 2.20 Å (6 O)", "Bader_charge_e": 0.6}], "atoms_within_3.5_Å_of_the_moving_H_xyz": "H 0.00 0.00 0.00; O -0.70 0.92 -0.25; O 0.91 -0.88 -0.25; In 0.73 0.64 -1.91; In 1.39 -0.95 1.85; In -2.58 0.02 -0.80; O -0.37 0.11 2.73; O -2.07 -1.92 -0.31; In -0.17 -2.93 -0.43; O -0.18 -2.40 1.75; O -1.21 0.07 -2.83; In -0.79 3.06 -0.52; O 2.81 0.60 1.46; O 0.73 2.90 1.43; O 2.59 1.64 -1.29", "imaginary_wavenumber_cm⁻¹": 1039}, "end": {"hydrogen_is": "a hydroxyl", "hydrogen": [{"nearest_O_Å": 0.986, "next_O_Å": 1.8, "between_those_O_Å": 2.64, "nearest_O's_metals": "In at 2.24 Å (6 O), In at 2.32 Å (6 O), In at 2.36 Å (6 O), La at 2.79 Å (7 O)", "Bader_charge_e": 0.59}]}, "end_over_the_start_eV": {"r²SCAN": 1.09, "HSE06": 1.15, "DD-PBE0": 1.15, "HISS": 1.23, "HSE06, relaxed": 1.15}, "barrier_eV": {"r²SCAN": 1.4, "HSE06": 1.54, "DD-PBE0": 1.54, "HISS": 1.71, "HSE06, relaxed": 1.54}, "barrier's_range_across_methods": {"eV": 0.31, "percent_of_their_mean": 20}, "zero-point_change_eV": -0.16, "rates": {"100 °C": {"prefactor_THz": 10000.0, "log10_of_the_rate_per_second": {"r²SCAN": -2.9, "HSE06": -4.8, "DD-PBE0": -4.8, "HISS": -7.1, "HSE06, relaxed": -4.7}, "range_in_decades": 4.1, "H's_rate_over_D's": 4.7}, "250 °C": {"prefactor_THz": 2500.0, "log10_of_the_rate_per_second": {"r²SCAN": 1.9, "HSE06": 0.6, "DD-PBE0": 0.6, "HISS": -1.0, "HSE06, relaxed": 0.6}, "range_in_decades": 2.9, "H's_rate_over_D's": 2.9}, "400 °C": {"prefactor_THz": 1300.0, "log10_of_the_rate_per_second": {"r²SCAN": 4.6, "HSE06": 3.6, "DD-PBE0": 3.6, "HISS": 2.3, "HSE06, relaxed": 3.6}, "range_in_decades": 2.3, "H's_rate_over_D's": 2.3}}, "notes": ["Its prefactor is unusually large, as the modes are much softer at the saddle. The harmonic rate may be too high."]}, {"hop": "the proton moves to another O", "saddles_on_the_way": 2, "H_moves_Å": [3.86], "film's_change": {"furthest_move": "O by 0.48 Å"}, "saddle": {"its_unstable_mode_moves_most": "H", "hydrogen": [{"nearest_O_Å": 0.972, "next_O_Å": 1.95, "between_those_O_Å": 2.71, "nearest_O's_metals": "In at 2.15 Å (6 O), In at 2.28 Å (6 O), In at 2.28 Å (6 O)", "Bader_charge_e": 0.53}], "atoms_within_3.5_Å_of_the_moving_H_xyz": "H 0.00 0.00 0.00; O 0.56 -0.79 0.09; O -1.52 0.44 -1.14; In -0.87 -1.03 1.68; O -0.89 1.05 1.67; In -0.03 -0.74 -2.12; La -0.03 2.40 0.04; In 2.23 -0.44 1.61; O 1.50 0.73 -2.32; O 2.30 1.51 0.77; O 0.79 -0.54 3.09; O -2.92 -1.38 0.92; O 1.41 -2.46 -1.82; O -1.53 -2.20 -2.15", "imaginary_wavenumber_cm⁻¹": 141}, "end": {"hydrogen_is": "a hydroxyl", "hydrogen": [{"nearest_O_Å": 0.981, "next_O_Å": 1.79, "between_those_O_Å": 2.69, "nearest_O's_metals": "In at 2.12 Å (6 O), In at 2.24 Å (6 O), In at 2.35 Å (6 O), La at 3.18 Å (7 O)", "Bader_charge_e": 0.55}]}, "end_over_the_start_eV": {"r²SCAN": 1.19, "HSE06": 1.22, "DD-PBE0": 1.22, "HISS": 1.28, "HSE06, relaxed": 1.22}, "barrier_eV": {"r²SCAN": 1.5, "HSE06": 1.53, "DD-PBE0": 1.53, "HISS": 1.6, "HSE06, relaxed": 1.53}, "barrier's_range_across_methods": {"eV": 0.1, "percent_of_their_mean": 7}, "zero-point_change_eV": -0.02, "rates": {"100 °C": {"prefactor_THz": 18.0, "log10_of_the_rate_per_second": {"r²SCAN": -7.0, "HSE06": -7.4, "DD-PBE0": -7.4, "HISS": -8.4, "HSE06, relaxed": -7.4}, "range_in_decades": 1.4, "H's_rate_over_D's": 1.0}, "250 °C": {"prefactor_THz": 19.0, "log10_of_the_rate_per_second": {"r²SCAN": -1.2, "HSE06": -1.5, "DD-PBE0": -1.5, "HISS": -2.2, "HSE06, relaxed": -1.4}, "range_in_decades": 1.0, "H's_rate_over_D's": 1.0}, "400 °C": {"prefactor_THz": 20.0, "log10_of_the_rate_per_second": {"r²SCAN": 2.1, "HSE06": 1.9, "DD-PBE0": 1.8, "HISS": 1.3, "HSE06, relaxed": 1.9}, "range_in_decades": 0.8, "H's_rate_over_D's": 1.0}}}]}, {"charge": "−1", "start": {"hydrogen_is": "H on metal", "hydrogen": [{"nearest_O_Å": 2.64, "its_metals": "In at 1.78 Å (4 O), In at 2.11 Å (4 O)", "Bader_charge_e": -0.44}]}, "search": "43 relaxations at neighbouring places, 15 NEBs and 20 saddles", "ionising": "It can give electrons to the conduction band, as it becomes a hydroxyl. In r²SCAN the lowest such way found has its top 1.16 eV over the start. That is only an upper bound, and has no rate, since the band lies well over its true edge at this k-point.", "hops": [{"hop": "H moves among the metals", "saddles_on_the_way": 2, "H_moves_Å": [4.14], "film's_change": {"furthest_move": "O by 2.05 Å", "move_over_0.5_Å": "7 O, 3 In and 1 La", "bonds_broken": "9 In–O and 2 La–O", "bonds_made": "6 In–O and 1 La–O"}, "saddle": {"its_unstable_mode_moves_most": "H", "hydrogen": [{"nearest_O_Å": 2.326, "its_metals": "In at 1.83 Å (4 O), In at 1.99 Å (6 O), In at 2.20 Å (5 O)", "Bader_charge_e": -0.45}], "atoms_within_3.5_Å_of_the_moving_H_xyz": "H 0.00 0.00 0.00; In 1.46 0.10 1.10; In 0.04 0.94 -1.76; In -2.11 -0.30 0.55; O 2.09 0.05 -1.02; O -1.16 1.22 1.68; O -0.65 -1.52 1.73; O -2.03 0.94 -1.20; O 0.12 -1.00 -2.75; O 0.16 3.01 -0.99; In -0.31 -3.21 0.61; In 1.99 -1.93 -1.90; O 1.67 -2.96 -0.17; O -2.67 -2.08 -0.48; In -1.13 3.16 1.00", "imaginary_wavenumber_cm⁻¹": 108}, "end": {"hydrogen_is": "H on metal", "hydrogen": [{"nearest_O_Å": 2.43, "its_metals": "In at 2.01 Å (5 O), In at 2.06 Å (5 O)", "Bader_charge_e": -0.51}]}, "end_over_the_start_eV": {"r²SCAN": 0.29, "HSE06": 0.23, "DD-PBE0": 0.23, "HISS": 0.24, "HSE06, relaxed": 0.22}, "barrier_eV": {"r²SCAN": 0.73, "HSE06": 0.68, "DD-PBE0": 0.69, "HISS": 0.71, "HSE06, relaxed": 0.67}, "barrier's_range_across_methods": {"eV": 0.06, "percent_of_their_mean": 9}, "zero-point_change_eV": 0.03, "rates": {"100 °C": {"prefactor_THz": 1.1, "log10_of_the_rate_per_second": {"r²SCAN": 2.1, "HSE06": 2.9, "DD-PBE0": 2.7, "HISS": 2.4, "HSE06, relaxed": 3.0}, "range_in_decades": 0.9, "H's_rate_over_D's": 0.9}, "250 °C": {"prefactor_THz": 1.4, "log10_of_the_rate_per_second": {"r²SCAN": 5.1, "HSE06": 5.6, "DD-PBE0": 5.5, "HISS": 5.3, "HSE06, relaxed": 5.7}, "range_in_decades": 0.6, "H's_rate_over_D's": 1.0}, "400 °C": {"prefactor_THz": 1.5, "log10_of_the_rate_per_second": {"r²SCAN": 6.7, "HSE06": 7.1, "DD-PBE0": 7.0, "HISS": 6.8, "HSE06, relaxed": 7.2}, "range_in_decades": 0.5, "H's_rate_over_D's": 1.0}}}, {"hop": "from H on metal to a hydroxyl", "saddles_on_the_way": 1, "H_moves_Å": [2.69], "film's_change": {"furthest_move": "O by 0.74 Å", "move_over_0.5_Å": "3 O", "bonds_broken": "1 In–O and 1 La–O", "bonds_made": "1 In–O"}, "saddle": {"its_unstable_mode_moves_most": "H", "hydrogen": [{"nearest_O_Å": 1.557, "its_metals": "In at 1.82 Å (4 O)", "Bader_charge_e": -0.03}], "atoms_within_3.5_Å_of_the_moving_H_xyz": "H 0.00 0.00 0.00; O 1.21 0.96 0.19; In -1.61 -0.80 -0.24; In 2.05 -0.04 -1.38; In 0.41 2.71 -0.46; O 0.38 -0.28 -2.75; O -2.11 -0.05 1.90; O 2.54 -1.64 -0.03; O -0.85 2.70 1.45; In -0.64 1.18 2.90; O 0.79 -0.36 3.08; O -1.52 2.51 -1.32; O 0.94 -2.81 1.82", "imaginary_wavenumber_cm⁻¹": 577}, "end": {"hydrogen_is": "a hydroxyl", "hydrogen": [{"nearest_O_Å": 1.064, "next_O_Å": 1.47, "between_those_O_Å": 2.53, "nearest_O's_metals": "In at 2.12 Å (5 O), In at 2.23 Å (4 O), In at 2.45 Å (6 O)", "Bader_charge_e": 0.62}], "trapped_electrons": {"of_the_highest_filled_level": "In with 3 O has 30% (and gains 0.94 e), In with 4 O has 7% (and gains 0.19 e)", "closest_of_those_metals": "In–In at 3.12 Å, against 3.31 in the perfect film"}}, "end_over_the_start_eV": {"r²SCAN": -0.91, "HSE06": -1.03, "DD-PBE0": -1.03, "HISS": -0.86, "HSE06, relaxed": -1.03}, "barrier_eV": {"r²SCAN": 0.98, "HSE06": 0.9, "DD-PBE0": 0.91, "HISS": 1.02, "HSE06, relaxed": 0.9}, "barrier's_range_across_methods": {"eV": 0.12, "percent_of_their_mean": 13}, "zero-point_change_eV": -0.02, "rates": {"100 °C": {"prefactor_THz": 9.2, "log10_of_the_rate_per_second": {"r²SCAN": -0.2, "HSE06": 0.8, "DD-PBE0": 0.7, "HISS": -0.8, "HSE06, relaxed": 0.8}, "range_in_decades": 1.7, "H's_rate_over_D's": 1.8}, "250 °C": {"prefactor_THz": 6.8, "log10_of_the_rate_per_second": {"r²SCAN": 3.4, "HSE06": 4.2, "DD-PBE0": 4.1, "HISS": 3.0, "HSE06, relaxed": 4.1}, "range_in_decades": 1.2, "H's_rate_over_D's": 1.5}, "400 °C": {"prefactor_THz": 5.9, "log10_of_the_rate_per_second": {"r²SCAN": 5.5, "HSE06": 6.0, "DD-PBE0": 6.0, "HISS": 5.1, "HSE06, relaxed": 6.0}, "range_in_decades": 0.9, "H's_rate_over_D's": 1.4}}}]}], "note_on_the_runs": "A run of rough relaxations has up to four, with the time of all and the steps of the longest.", "run_times": ["rough r²SCAN relaxations of a search, in our DFT code, 17 runs (151 atoms): 305 to 1,361 s each on 4 vCPUs (AMD EPYC, Intel Xeon).", "rough r²SCAN bands, with their saddles and descents, in our DFT code, 42 runs (151 atoms): 316 to 10,583 s each on 4 vCPUs (AMD EPYC, AMD EPYC 9755, Intel Xeon).", "r²SCAN saddle search and single point, in our DFT code, 6 runs (151 atoms): 216 to 577 s each on 8 vCPUs (AMD EPYC, Intel Xeon).", "single points in HSE06, DD-PBE0, HISS, with the search for lower states, in our DFT code, 10 runs (151 atoms): 568 to 1,305 s each on 16 vCPUs (AMD EPYC, AMD EPYC 9755, Intel Xeon).", "HSE06 saddle search and single point, in our DFT code, 5 runs (151 atoms): 677 to 1,144 s each on 16 vCPUs (AMD EPYC, AMD EPYC 9755).", "r²SCAN relaxation and single point, in our DFT code, 5 runs (151 atoms): 173 to 508 s each on 8 vCPUs (AMD EPYC, Intel Xeon).", "HSE06 relaxation and single point, in our DFT code, 5 runs (151 atoms): 365 to 801 s each on 16 vCPUs (AMD EPYC, Intel Xeon).", "the whole cell's rough r²SCAN force constants, by finite differences, in our DFT code, 7 runs (151 atoms): 2,886 to 6,431 s each on 16 vCPUs (AMD EPYC, Intel Xeon).", "the whole cell's rough r²SCAN force constants, by finite differences, in our DFT code (151 atoms): 182 s on one H100.", "single points in r²SCAN, HSE06, DD-PBE0, HISS, with the search for lower states, in our DFT code, 2 runs (151 atoms): 43 to 51 s each on one H100."]}